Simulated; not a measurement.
{"formula": "AcHBrCl", "space_group": "R3m", "property": "electric field gradients and quadrupole couplings", "method": {"name": "r²SCAN+rVV10", "program": "dft", "known_error": "In our tests on 74 crystals, 83 quadrupole couplings of various elements lay typically 10% from the measured ones, and within 25% four times in five, though small ones can be far off."}, "notes": ["The gradients are for atoms at rest. Vzz is the tensor's principal value of largest size. A coupling is the size of eQVzz/h, for the isotope's tabulated quadrupole moment Q (Stone, IAEA, INDC(NDS)-0833, 2021).", "We haven't compared a gradient at Ac with measurement, so the known error doesn't cover it.", "Our tests had no ²H.", "The values leave out spin–orbit coupling.", "The remaining notes are on the crystal's structure and ground state.", "The gap of a halide in r²SCAN+rVV10 is typically 25 to 35% too narrow, by our tests."], "structure": {"cell": {"a": 4.258, "c": 19.942}, "sites": [["Ac", "3a", 0, 0, 0], ["H", "3a", 0, 0, 0.3342], ["Br", "3a", 0, 0, 0.7675], ["Cl", "3a", 0, 0, 0.5786]], "relaxed_in": "r²SCAN+rVV10", "starting_structure": "a calculated one from the Alexandria database"}, "values": {"sites": {"Ac": {"Vzz_1e21_V_per_m2": 25.8, "asymmetry": 0.0}, "H": {"Vzz_1e21_V_per_m2": -0.37, "asymmetry": 0.0, "isotope": "2H", "quadrupole_coupling_size_MHz": 0.025, "highest_NQR_line_MHz": 0.019}, "Br": {"Vzz_1e21_V_per_m2": 1.21, "asymmetry": 0.0, "isotope": "79Br", "quadrupole_coupling_size_MHz": 9.01, "highest_NQR_line_MHz": 4.5}, "Cl": {"Vzz_1e21_V_per_m2": -0.67, "asymmetry": 0.0, "Vzz_axis": "along c", "isotope": "35Cl", "quadrupole_coupling_size_MHz": 1.32, "highest_NQR_line_MHz": 0.66}}}, "ground_state": {"method": "r²SCAN+rVV10", "program": "dft", "energy_above_hull_meV_per_atom": 9, "magnetic_order": "none"}, "notes_on_the_results": {"notes": ["By Löwdin's projections, Cl's p orbital along the axis of Vzz holds 1.79 electrons, and the two across it 1.78 each on average. These counts move charge from anions to cations, so they compare only between sites with like neighbours, and to about 0.03 electron. In our tests an imbalance of under 0.2 electron followed the gradient poorly."]}, "run_times": {"this_property": ["r²SCAN+rVV10 single point with electric field gradients (4 atoms, 392 k-points): 20 s on 4 vCPUs (Intel Xeon).", "r²SCAN+rVV10 single point (4 atoms, 392 k-points): 18 s on 4 vCPUs (Intel Xeon).", "Together these used 2.5 vCPU-minutes."]}}